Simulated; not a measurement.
{"formula": "CoF3", "space_group": "I4/mcm", "property": "magnetic ordering temperature, exchange couplings and magnons", "method": {"name": "r²SCAN+U (U = 2.3 eV on Co) fit to collinear orders' energies, with a classical Monte Carlo", "program": "The DFT code and UppASD 6.0.2", "known_error": "On oxides and fluorides with a U it was mostly too low, and came within a quarter of the measured ordering temperature for 7 of 9 in our first test but only 1 of 11 in a second, where it gave 0.1 to 2 times the measured one, and it was far too high for a ferromagnetic iodide."}, "notes": ["The couplings are from the energies of collinear orders, with the relaxed crystal held. 19 runs were made, in cells of up to 32 atoms. The k-meshes have 18 to 36 points.", "The magnons are from linear spin-wave theory without anisotropy.", "The Curie–Weiss temperature is much rougher than an ordering temperature, and can have the wrong sign where couplings compete.", "A coupling's neighbours are the number of such pairs that an atom of its first site has, on average.", "With the same couplings, quantum spins S would have mean-field and Curie–Weiss temperatures (S + 1)/S times as large as these classical ones.", "With a U the couplings and magnons may still be too strong. Classical spins order too low, which can hide that in the temperature.", "The remaining notes are on the crystal's structure and ground state.", "In our tests on five chlorides and bromides, the gap in r²SCAN with a U was up to 1.5 eV too narrow. We have tested no fluoride, whose gap may be several eV too narrow.", "r²SCAN+U can choose the wrong magnetic order, or give one to a crystal that really has none."], "caution": "Some of these results are doubtful; see the notes after them.", "values": {"neel_temperature_K": 553, "mean_field_temperature_K": 802, "curie_weiss_temperature_K": -901, "model_keeps_the_order": true, "magnon_bandwidth_meV": 104, "fastest_magnon_speed_km_per_s": 34, "mean_spins_with_what_they_induce_μB": {"Co": 4.0}, "chief_couplings": [{"pair": "Co–Co", "distance_Å": 3.8, "neighbours": 4, "spins": "opposed", "J_meV": -38.1}, {"pair": "Co–Co", "distance_Å": 3.83, "neighbours": 1, "spins": "opposed", "J_meV": -36.0}, {"pair": "Co–Co", "distance_Å": 3.83, "neighbours": 1, "spins": "opposed", "J_meV": -31.8}, {"pair": "Co–Co", "distance_Å": 5.37, "neighbours": 4, "spins": "parallel", "J_meV": -0.6}, {"pair": "Co–Co", "distance_Å": 5.39, "neighbours": 2, "spins": "parallel", "J_meV": -0.9}, {"pair": "Co–Co", "distance_Å": 5.39, "neighbours": 4, "spins": "parallel", "J_meV": -0.6}, {"pair": "Co–Co", "distance_Å": 5.39, "neighbours": 2, "spins": "parallel", "J_meV": -0.5}, {"pair": "Co–Co", "distance_Å": 7.6, "neighbours": 2, "spins": "parallel", "J_meV": -2.0}, {"pair": "Co–Co", "distance_Å": 7.66, "neighbours": 2, "spins": "parallel", "J_meV": -0.7}]}, "measured": ["Measured on CoF3 (perovskite): Néel temperature 460 K.", "Measured on CoF3 (R-3c): Néel temperature 460 K (Mössbauer spectroscopy).", "Measured on CoF3 (R-3c): Néel temperature 460 K."], "structure": {"cell": {"a": 5.371, "c": 15.316}, "sites": [["Co", "8g", 0, 0.5, 0.125], ["F", "4b", 0, 0.5, 0.25], ["F", "4d", 0, 0.5, 0], ["F", "16l", 0.2424, 0.7424, 0.125]], "relaxed_in": "r²SCAN+U (U = 2.3 eV on Co)", "starting_structure": "a calculated one from the Materials Project"}, "ground_state": {"method": "r²SCAN+U", "program": "dft", "energy_above_hull_meV_per_atom": 18, "magnetic_order": "antiferromagnetic"}, "notes_on_the_results": {"notes": ["They are fitted to E = −Σ J e·e over pairs of unit vectors, so a positive J favours parallel spins. There are 11 couplings, out to 7.7 Å, which take in those of longer bonds. Of the couplings, 2 are too small to tell from none, and taken as none. The fit has no separate term for one bond within that reach, at 7.60 Å, so its coupling is either missing or taken in by others. The fit misses the energies by 0.26 meV per spin, where those energies span 220 meV per spin.", "All of one atom's couplings add up to: Co +207 meV. In such a sum each counts as positive where it favours this order. In the model, parallel spins lie 220 meV per spin above this order, with the structure held.", "In the model this order is stable against every small turn, so no spiral, canting or other order lies lower.", "The remaining notes are on the crystal's structure and ground state.", "The crystal lies 18 meV per atom above another structure of this formula, in space group C2/c."]}, "run_times": {"this_property": ["r²SCAN+U single point, 16 runs (spin-polarised): from 9 s (16 atoms, 36 k-points) to 29 s (32 atoms, 3×3×3 k-mesh) on 4 vCPUs (AMD EPYC), summing to 4.4 min.", "r²SCAN+U single point, 3 runs (32 atoms, 25 k-points, spin-polarised): 16 to 22 s each on 16 vCPUs (AMD EPYC), summing to 54 s.", "UppASD, classical Heisenberg Monte Carlo temperature scan with the model's ground state and spin waves (8 spins and 88 couplings per cell, supercells of some thousands of spins): 20 s on 16 vCPUs (AMD EPYC).", "Together these used 37 vCPU-minutes."]}}